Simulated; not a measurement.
{"formula": "TiCoAl2", "space_group": "P4/mmm", "property": "optical response and colour of a metal", "method": {"name": "r²SCAN", "program": "dft", "known_error": "In our tests on 21 metals, its reflectance near 633 nm missed the measured one by 4 percentage points in the median, but by 19 to 28 in copper, TiN and AuAl₂, and in an earlier test by 38 in VN."}, "notes": ["The spectrum is that of independent particles, without local fields or spin–orbit coupling. The free electrons' damping isn't calculated, but taken as 0.1 eV. The transitions between bands are smeared by 0.1 eV, and their lifetimes, which would smooth peaks and dips, are left out.", "A reflectance is a flat surface's at normal incidence, and the colour is that of its mirror reflection in daylight. They and ε are means over polarisations. The film is free-standing and has that mean ε, and the sunlight is AM1.5G. The sphere is far smaller than the wavelength, and a value for a range is a mean over photon energy.", "These are the figures of the magnetic order that is given, and can change much with that order. The plasma energy and colour can be far off if the moments are false. Its magnetic order, with its orbitals, has less symmetry than the structure, and so adds to any difference between polarisations. Domains, or warmth, would average that part out.", "The lowest plasmon is taken as the first energy at which ε₁ rises through zero with an ε₂ under 2, or under 5 if that zero is sharp. The strongest peak of energy loss can lie far higher. Over 8 eV ε₁ often grazes zero, so the plasmon can be many eV wide, and another zero could have counted. Its energy hasn't been tested against measurement.", "The remaining notes are on the crystal's structure and ground state.", "r²SCAN puts the magnetic metals Cr, Fe and Co too low in energy beside many of their compounds, so one that has been made can seem unstable, most of all where that element is among its competing phases.", "r²SCAN can give a metal moments that are too large, or that the real one lacks, and can choose the wrong order."], "caution": "The crystal's structure or ground state is in some doubt; see the notes after the results.", "values": {"unscreened_plasma_energy_of_free_electrons_eV": 3.41, "polarisation_of_plasmon_and_onset": "none, as they are those of the mean ε", "lowest_plasmon_eV": 17.87, "interband_onset_eV": null, "reflectance_percent": {"450 nm": 45, "550 nm": 47, "633 nm": 49, "650 nm": 49}, "permittivity_at_633_nm": {"ε1": 2.2, "ε2": 17}, "interband_ε2": {"0.5 eV": 75, "0.75 eV": 38, "1 eV": 29, "1.25 eV": 24, "1.5 eV": 21, "2 eV": 16, "3 eV": 14, "5 eV": 8.4}, "colour_CIELAB": {"L*": 74, "a*": 1, "b*": 3, "C*": 3}, "sunlight_absorbed_by_an_opaque_piece_percent": 46, "daylight_through_a_10_nm_film_percent": 29, "width_of_hyperbolic_range_eV": null, "absorption_of_a_small_sphere_in_water_um2_per_um3": {"400 to 700 nm": 15, "700 to 1350 nm": 6.4}, "mean_interband_ε2_from_800_to_2500_nm": 33}, "structure": {"cell": {"a": 2.837, "c": 6.85}, "sites": [["Ti", "1a", 0, 0, 0], ["Co", "1b", 0, 0, 0.5], ["Al", "2h", 0.5, 0.5, 0.2938]], "relaxed_in": "r²SCAN", "starting_structure": "a calculated one from the Alexandria database"}, "ground_state": {"method": "r²SCAN", "program": "dft", "energy_above_hull_meV_per_atom": 51, "magnetic_order": "antiferromagnetic", "kind_of_order_is_decided_in_this_method": false}, "notes_on_the_results": {"notes": ["The free electrons' plasma energy is 3.41 eV (3.5 across c and 3.3 along c). The mean ε₁ first rises through zero at 1.75 eV, but with an ε₂ of 17 that is too damped to count as a plasmon. The lowest zero that is sharp, or has little loss, is the plasmon at 17.87 eV.", "Up to 8 eV, the mean ε₂ of the transitions between bands has a local peak of 10 at 5.7 eV. It is already over 1 at 0.3 eV, the lowest energy that is looked at, so no onset is given. A clear window, in which it stays under 1 just above the plasmon, is looked for only where the plasmon lies under 5 eV.", "At 633 nm, by axis, ε is 3.7 + 17i across c and −0.77 + 15i along c. Depending on the polarisation, the reflectance runs from 46 to 50%, a contrast of 4 points.", "Between 0.5 and 5 eV, a small sphere of it in water absorbs with its most prominent peak at 4.44 eV, where its cross-section for each volume is 48 μm² per μm³ and ε is 0.61 + 6.2i for the polarisation that absorbs most. The sphere's plasmon needs ε₁ near −3.5 and a small ε₂.", "From 3.12 eV to 4.47 eV, ε₁ is negative for one polarisation and positive for another, and that is the widest of several such stretches. But to count as hyperbolic it has to be larger in size than ε₂ in both, and no such range is 0.05 eV wide. Within that stretch it comes nearest at 3.40 eV, where ε is 1.9 + 13i across c and −3.5 + 14i along c.", "The order of its spins splits polarisations that the structure makes alike, so its contrast between polarisations and any hyperbolic range may owe something to that order, and aren't given as values.", "The remaining notes are on the crystal's structure and ground state.", "The magnetic order is undecided, since the lowest states are too close to rank with confidence.", "In its magnetic order, a distortion strains the crystal by up to 0.9%, which is averaged out in the structure that is given."]}, "run_times": {"this_property": ["r²SCAN single point with independent-particle optics (8 atoms, 2,304 k-points, 576-point k-mesh for the optics, 91 bands, k·p interpolation between the k-points, spin-polarised): 71 s on 16 vCPUs (AMD EPYC)."]}}